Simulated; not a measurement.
{"formula": "K2HgGeCl6", "space_group": "R3", "property": "spin–orbit splittings at the band edges", "method": {"name": "r²SCAN with spin–orbit coupling", "program": "dft", "known_error": "In our tests on 11 semiconductors with no atom heavier than tellurium, r²SCAN's split-off energies were typically 5% under the measured ones (in Carrier and Wei, arXiv:cond-mat/0403409), while its gaps are usually too narrow, and its spin splittings have had only one test against measurement (Sakano et al., arXiv:1205.3005)."}, "notes": ["The bands, and so the gap, were made self-consistent with spin–orbit coupling, with no atom moved.", "Coordinates of k are in the reciprocal axes of the conventional cell.", "The remaining notes are on the crystal's structure and ground state.", "The gap of a halide in r²SCAN+rVV10 is typically 25 to 35% too narrow, by our tests."], "values": {"r²SCAN_gap_without_the_coupling_eV": 1.25, "r²SCAN_gap_with_the_coupling_eV": 1.23, "valence_top_at": "zone-boundary point k = (0, 0.5, 1)", "conduction_bottom_at": "zone-boundary point k = (0.5, 0, 0.5)", "valence_spin_splitting_meV": 0, "valence_spin_splitting_coefficient_α_eV_Å": "under 0.05", "conduction_spin_splitting_meV": 0, "conduction_spin_splitting_coefficient_α_eV_Å": "under 0.05"}, "structure": {"cell": {"a": 7.357, "c": 17.436}, "sites": [["K", "3a", 0, 0, 0], ["K", "3a", 0, 0, 0.5003], ["Hg", "3a", 0, 0, 0.2404], ["Ge", "3a", 0, 0, 0.7401], ["Cl", "9b", 0.0008, 0.5775, 0.4866], ["Cl", "9b", 0.092, 0.3403, 0.3206]], "relaxed_in": "r²SCAN+rVV10", "starting_structure": "a calculated one from the Alexandria database"}, "ground_state": {"method": "r²SCAN+rVV10", "program": "dft", "energy_above_hull_meV_per_atom": 66, "magnetic_order": "none"}, "notes_on_the_results": {"notes": ["Without the coupling, neither edge is a threefold level that lies clear of the other bands, so no split-off energy is given.", "Spins at the valence edge: the band's two branches lie within 1 meV of each other. Near the zone-boundary point k = (0, 0.5, 1) they have no splitting that is linear in k, or one with a coefficient under 0.05 eV Å. The fit gives about 0.021, which is too small to be resolved here.", "Spins at the conduction edge: the band's two branches lie within 1 meV of each other. Near the zone-boundary point k = (0.5, 0, 0.5) they have no splitting that is linear in k, or one with a coefficient under 0.05 eV Å. The fit gives about 0.023, which is too small to be resolved here."]}, "run_times": {"this_property": ["r²SCAN single point, 2 runs (10 atoms): 12 s (50 k-points) and 22 s (162 k-points) on 4 vCPUs (Intel Xeon).", "r²SCAN single point with band energies, 3 runs (10 atoms, 50 k-points): from 15 s (bands at 15 k-points) to 26 s (bands at 42 k-points) on 4 vCPUs (Intel Xeon), summing to 64 s.", "r²SCAN+SOC single point with band energies (10 atoms, 50 k-points, with a search for the band edges over many further k-points): 33 s on 16 vCPUs (Intel Xeon).", "Together these used 15 vCPU-minutes."]}}